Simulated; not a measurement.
{"formula": "YScSi2O7", "space_group": "C2", "property": "second-order optical susceptibility", "method": {"name": "r²SCAN perturbation theory to third order, for the electrons at low frequency with the ions held", "program": "The DFT code, with our own scripts for the figures over directions", "known_error": "In our tests on 17 crystals with gaps over 1.5 eV in r²SCAN, a main entry was typically 15% from the one measured with infrared light and at worst 3 times it, in NaNO₂, and small entries were far rougher."}, "notes": ["The response has local fields but no excitons, and keeps r²SCAN's own gap, which is about 5.4 eV on its k-mesh, though a mesh can miss the band edges.", "d is half of χ⁽²⁾, in Voigt's notation with x along a, y along b and z normal to both. Symmetry, and Kleinman's at low frequency, gives the entries that aren't listed, and all change sign in the inverted crystal.", "A powder's d is Kurtz and Perry's root mean square over orientations, which ignores phase matching. The largest d is a size, without its sign.", "Miller's ratio is the powder's d over the cube of the mean linear susceptibility.", "The remaining notes are on the crystal's structure and ground state.", "The gap in r²SCAN is typically 20 to 30% too narrow, by our tests."], "structure": {"cell": {"a": 6.716, "b": 8.68, "c": 4.683, "beta": 101.65}, "sites": [["Y", "2a", 0, 0, 0], ["Sc", "2a", 0, 0.3885, 0], ["Si", "4c", 0.2197, 0.7048, 0.4138], ["O", "2b", 0, 0.7426, 0.5], ["O", "4c", 0.1169, 0.2, 0.2804], ["O", "4c", 0.2144, 0.546, 0.2268], ["O", "4c", 0.2437, 0.3515, 0.7873]], "relaxed_in": "r²SCAN", "starting_structure": "a calculated one from the Materials Project"}, "values": {"powder_d_pm_per_V": 0.7, "largest_d_with_pump_and_harmonic_polarised_alike_pm_per_V": 0.94, "light_polarised_for_that_d": "at θ = 66° from z and φ = 46° from x", "d_pm_per_V": {"d14": 0.72, "d22": 0.48, "d23": -0.42, "d16": 0.25}, "refractive_indices_for_light_polarised": {"at θ = 13° from z and φ = 180° from x": 1.754, "along b": 1.803, "at θ = 77° from z and φ = 0° from x": 1.823}, "miller_ratio_pm_per_V": 0.064}, "ground_state": {"method": "r²SCAN", "program": "dft", "energy_above_hull_meV_per_atom": 0, "magnetic_order": "none"}, "run_times": {"this_property": ["r²SCAN DFPT Raman tensors and χ⁽²⁾ with their ground state (11 atoms, 36 k-points, 80-point k-mesh for the density and further k-points of its own for the field's response): 19 s on 16 vCPUs (AMD EPYC)."]}}